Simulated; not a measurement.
{"formula": "Sc3In2Ga", "space_group": "P4/mmm", "property": "a calculation that gave no result", "of": {"calculation": "magnetocrystalline anisotropy", "settings": {"functional": "r2SCAN", "self-consistent": false}}, "method": {"name": "magnetocrystalline anisotropy, for the crystal as relaxed in r²SCAN", "program": "dft"}, "notes": ["The remaining notes are on the crystal's structure and ground state.", "r²SCAN can give a metal moments that are too large, or that the real one lacks, and can choose the wrong order."], "caution": "The crystal's structure or ground state is in some doubt; see the notes after the results.", "structure": {"cell": {"a": 3.157, "c": 12.664}, "sites": [["Sc", "1a", 0, 0, 0], ["Sc", "2g", 0, 0, 0.3504], ["In", "2h", 0.5, 0.5, 0.1738], ["Ga", "1d", 0.5, 0.5, 0.5]], "relaxed_in": "r²SCAN", "starting_structure": "a calculated one from the Alexandria database"}, "ground_state": {"method": "r²SCAN", "program": "dft", "energy_above_hull_meV_per_atom": 19, "magnetic_order": "antiferromagnetic", "kind_of_order_is_decided_in_this_method": false}, "notes_on_the_results": {"notes": ["The anisotropy is not settled, since the spins' response to spin–orbit coupling could not be solved.", "The remaining notes are on the crystal's structure and ground state.", "The magnetic order is undecided, since the lowest states are too close to rank with confidence."]}, "run_times": {"this_calculation": ["r²SCAN single point with force-theorem magnetic anisotropy, stopped by an error (12 atoms, 162 k-points, spin-polarised): 33 s on 16 vCPUs (AMD EPYC)."]}}